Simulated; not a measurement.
{"material": "amorphous Mg₀.₉Ge₀.₁O₁.₁ on InGaAs₂", "family": "amorphous insulators on silicon, germanium and other cubic channels", "design": {"channel": "InGaAs2", "host": "Mg", "guest": "Ge", "share": 0.1, "nitrogen": 0}, "what": "one cell of amorphous Mg₀.₉Ge₀.₁O₁.₁", "formula": "Mg55Ge6O67", "method": "Quenched from the melt with the learned potential PET-MAD, which also gave the vibrations, and relaxed with its cell in r²SCAN (our DFT code). The gap with vibrations is from one snapshot, so its difference from the gap at rest is noisy. A gap is at Γ. It passes over one filled level for every 20 anions, and up to as many empty ones that are spread over fewer than ten atoms. The optical permittivity is from r²SCAN in VASP.", "check_against_measurements": {"summary": "This method failed its check, against internal photoemission from one group on 12 channels and photoemission from seven groups on silicon. Between channels, a change in the insulator's conduction edge over the channel's valence edge was 0.68 eV off (root mean square), where 0.5 was allowed and predicting no change gives 0.70. A change of insulator was 0.69 eV off for electrons, against 0.64, and 0.87 for holes, against 0.92. Without silica, both were about twice as far off as predicting no change. Against internal photoemission, the conduction edges of insulators other than silica lay 0.5 eV too low on silicon, on average, and 0.5 eV too high on germanium. Barriers for holes were 0.7 eV too high on average, and Al₂O₃'s and HfO₂'s on silicon 0.9 to 2.3 eV too high. Nine of the alloy channels weren't compared, SiGe among them. The channel's gap, which the barrier for electrons subtracts, is unchecked, as are the density, the permittivity and the bonds.", "properties": {}}, "caveats": ["By our own rule, a cell is partly crystallised if its cations' strongest Bragg peak is over half a perfect crystal's. Glassy ones have 0.15 to 0.4 of it, and some lie between.", "The hybrid's gaps of these glasses can miss those of real films by about 2 eV either way. Silica's is 9.9 eV against a measured 8.9 (Afanas'ev and Stesmans, 2000)."], "quench_ps": 14.4, "partly_crystallised": false, "density_g_cm3": 3.137, "optical_permittivity_zz": 2.876, "gap_ev": {"r2scan": 3.325, "hse06": 4.338, "dielectric_dependent_pbe0": 6.009, "dielectric_dependent_pbe0_with_vibrations": 5.884}, "cations": {"Ge": {"anions_around": 4.0, "median_bond_angstrom": 1.757}, "Mg": {"anions_around": 4.691, "median_bond_angstrom": 2.035}}, "largest_force_left_ev_angstrom": 0.06, "structure_from_learned_potential": {"lattice_angstrom": [[11.564, 0.0, 0.0], [0.0, 11.564, 0.0], [0.0, 0.0, 11.564]], "sites_fractional": [["O", 0.3013, 0.0351, 0.3993], ["O", 0.0902, 0.5005, 0.203], ["Ge", 0.7357, 0.4407, 0.1946], ["O", 0.1513, 0.6891, 0.7508], ["O", 0.479, 0.4829, 0.0389], ["Mg", 0.8831, 0.7173, 0.9253], ["O", 0.0898, 0.182, 0.3144], ["Mg", 0.5217, 0.8187, 0.2542], ["O", 0.3147, 0.7626, 0.9519], ["Mg", 0.8215, 0.5192, 0.703], ["O", 0.3318, 0.013, 0.9709], ["Mg", 0.3868, 0.6, 0.9479], ["O", 0.6641, 0.2596, 0.6066], ["Mg", 0.6002, 0.8948, 0.8153], ["O", 0.0567, 0.3848, 0.4121], ["Ge", 0.3284, 0.0017, 0.8215], ["O", 0.3047, 0.7975, 0.5712], ["Mg", 0.1507, 0.0981, 0.7109], ["Mg", 0.281, 0.1575, 0.0535], ["O", 0.1459, 0.1506, 0.9165], ["Mg", 0.7754, 0.9564, 0.3153], ["Ge", 0.1339, 0.2922, 0.8575], ["Mg", 0.6602, 0.1069, 0.9073], ["Mg", 0.4282, 0.8726, 0.0277], ["O", 0.427, 0.8978, 0.7737], ["O", 0.8989, 0.9273, 0.4352], ["Mg", 0.4604, 0.3062, 0.2827], ["O", 0.9118, 0.9188, 0.7026], ["O", 0.1925, 0.3034, 0.0945], ["Mg", 0.1588, 0.3437, 0.2655], ["Mg", 0.3689, 0.7133, 0.4322], ["O", 0.9024, 0.1854, 0.5972], ["O", 0.3173, 0.4088, 0.2757], ["O", 0.0575, 0.782, 0.5493], ["O", 0.6875, 0.8074, 0.3181], ["O", 0.4126, 0.6127, 0.7782], ["Mg", 0.9717, 0.6039, 0.1261], ["O", 0.686, 0.064, 0.2041], ["Mg", 0.6882, 0.8333, 0.0376], ["Mg", 0.0487, 0.8272, 0.7497], ["Mg", 0.6732, 0.1893, 0.3131], ["Mg", 0.9435, 0.0189, 0.5717], ["O", 0.5062, 0.1478, 0.3348], ["Mg", 0.7831, 0.6807, 0.2575], ["Mg", 0.3064, 0.7531, 0.7774], ["Mg", 0.182, 0.1502, 0.4494], ["Mg", 0.0037, 0.5259, 0.3492], ["O", 0.9458, 0.6939, 0.3505], ["O", 0.2331, 0.4055, 0.861], ["O", 0.5789, 0.9741, 0.9859], ["O", 0.4202, 0.944, 0.1889], ["O", 0.6078, 0.8048, 0.661], ["O", 0.1111, 0.0431, 0.561], ["Mg", 0.1357, 0.9769, 0.962], ["Mg", 0.849, 0.9755, 0.8492], ["Mg", 0.0506, 0.2089, 0.0699], ["O", 0.7961, 0.2902, 0.3903], ["O", 0.316, 0.13, 0.747], ["O", 0.1864, 0.9424, 0.7928], ["O", 0.7499, 0.8276, 0.8794], ["Mg", 0.6376, 0.3545, 0.7709], ["O", 0.8004, 0.7285, 0.5416], ["Mg", 0.9627, 0.8487, 0.1016], ["O", 0.5483, 0.7593, 0.087], ["Mg", 0.8216, 0.306, 0.9486], ["Mg", 0.169, 0.6924, 0.0047], ["Mg", 0.0355, 0.5727, 0.7889], ["O", 0.4937, 0.4054, 0.4238], ["Mg", 0.8258, 0.0992, 0.1165], ["Mg", 0.6427, 0.7761, 0.485], ["O", 0.6304, 0.3287, 0.22], ["Ge", 0.924, 0.7833, 0.4763], ["O", 0.0961, 0.2593, 0.7133], ["O", 0.6835, 0.0303, 0.7617], ["O", 0.6548, 0.5073, 0.6691], ["O", 0.1379, 0.9067, 0.332], ["O", 0.7422, 0.4267, 0.0466], ["O", 0.8374, 0.7273, 0.0962], ["O", 0.152, 0.0454, 0.1225], ["Mg", 0.0422, 0.0287, 0.2634], ["O", 0.4332, 0.2345, 0.1112], ["Mg", 0.5255, 0.0724, 0.1387], ["Mg", 0.3393, 0.3956, 0.0915], ["Mg", 0.9339, 0.3106, 0.7104], ["Mg", 0.9493, 0.2795, 0.3198], ["O", 0.9098, 0.2379, 0.1586], ["O", 0.0861, 0.7429, 0.142], ["O", 0.4935, 0.8882, 0.4262], ["Ge", 0.4495, 0.0372, 0.4194], ["Mg", 0.7887, 0.7887, 0.7048], ["O", 0.9022, 0.9703, 0.1935], ["Mg", 0.3868, 0.2182, 0.6265], ["O", 0.0117, 0.3362, 0.9399], ["O", 0.9961, 0.8729, 0.934], ["Mg", 0.2602, 0.5729, 0.2364], ["O", 0.828, 0.1144, 0.9502], ["O", 0.8877, 0.6624, 0.7686], ["O", 0.4642, 0.3534, 0.6893], ["Mg", 0.5353, 0.5564, 0.3688], ["Mg", 0.5263, 0.6064, 0.1397], ["O", 0.807, 0.371, 0.7923], ["Mg", 0.3396, 0.4644, 0.7282], ["O", 0.7168, 0.0838, 0.4649], ["O", 0.8636, 0.5055, 0.2464], ["Mg", 0.6292, 0.0869, 0.6207], ["O", 0.6513, 0.5627, 0.2449], ["Mg", 0.4537, 0.8785, 0.6043], ["Mg", 0.1049, 0.7511, 0.305], ["Mg", 0.1193, 0.4559, 0.0304], ["Mg", 0.3244, 0.4195, 0.4556], ["Mg", 0.5462, 0.6365, 0.6711], ["Mg", 0.2626, 0.9714, 0.2396], ["Mg", 0.1834, 0.9045, 0.4968], ["Mg", 0.1193, 0.3869, 0.5736], ["O", 0.4702, 0.065, 0.5707], ["O", 0.2109, 0.6486, 0.3866], ["Mg", 0.5745, 0.3427, 0.0438], ["Ge", 0.7799, 0.2151, 0.5182], ["O", 0.2623, 0.5537, 0.0602], ["O", 0.6269, 0.2647, 0.9115], ["O", 0.0268, 0.5937, 0.9633], ["Mg", 0.1828, 0.6597, 0.5767], ["O", 0.2668, 0.2732, 0.5197], ["O", 0.9878, 0.4651, 0.6608], ["O", 0.2496, 0.5016, 0.5866], ["O", 0.429, 0.6593, 0.2757], ["O", 0.5186, 0.6551, 0.501], ["Mg", 0.571, 0.4008, 0.5678]]}, "structure_after_r2scan": {"lattice_angstrom": [[11.368, -0.079, -0.337], [-0.079, 11.283, 0.337], [-0.337, 0.337, 11.758]], "sites_fractional": [["O", 0.2998, 0.0717, 0.3753], ["O", 0.0669, 0.4503, 0.2053], ["Ge", 0.7219, 0.4575, 0.2011], ["O", 0.1387, 0.6611, 0.8007], ["O", 0.4651, 0.4893, 0.0373], ["Mg", 0.8691, 0.7083, 0.9379], ["O", 0.0714, 0.1788, 0.2951], ["Mg", 0.518, 0.8229, 0.2543], ["O", 0.3079, 0.7589, 0.9543], ["Mg", 0.8224, 0.554, 0.6699], ["O", 0.3321, 0.011, 0.9611], ["Mg", 0.3576, 0.5898, 0.9377], ["O", 0.6869, 0.2872, 0.5888], ["Mg", 0.6035, 0.9135, 0.8191], ["O", 0.0574, 0.3611, 0.4281], ["Ge", 0.3287, 0.9996, 0.8145], ["O", 0.2992, 0.799, 0.5951], ["Mg", 0.1332, 0.0974, 0.7073], ["Mg", 0.2869, 0.1293, 0.0699], ["O", 0.1247, 0.1313, 0.8931], ["Mg", 0.7866, 0.9479, 0.3093], ["Ge", 0.1708, 0.2826, 0.8558], ["Mg", 0.6844, 0.1271, 0.9059], ["Mg", 0.4227, 0.8682, 0.0301], ["O", 0.4336, 0.9013, 0.7758], ["O", 0.9023, 0.9126, 0.4389], ["Mg", 0.4657, 0.3168, 0.2767], ["O", 0.9124, 0.9245, 0.7048], ["O", 0.1803, 0.2724, 0.067], ["Mg", 0.1679, 0.3049, 0.229], ["Mg", 0.3218, 0.6575, 0.5075], ["O", 0.9181, 0.203, 0.6177], ["O", 0.3119, 0.3943, 0.2478], ["O", 0.054, 0.761, 0.5762], ["O", 0.6851, 0.8053, 0.3293], ["O", 0.4107, 0.6143, 0.779], ["Mg", 0.9589, 0.5894, 0.1426], ["O", 0.6972, 0.0707, 0.2091], ["Mg", 0.7001, 0.8483, 0.0406], ["Mg", 0.0321, 0.8051, 0.7676], ["Mg", 0.6835, 0.1899, 0.3161], ["Mg", 0.9248, 0.0244, 0.5636], ["O", 0.5234, 0.1671, 0.3505], ["Mg", 0.7826, 0.6833, 0.2675], ["Mg", 0.2963, 0.7572, 0.7751], ["Mg", 0.1607, 0.1699, 0.4446], ["Mg", 0.0387, 0.5143, 0.3616], ["O", 0.9539, 0.6814, 0.3678], ["O", 0.2969, 0.369, 0.8726], ["O", 0.5983, 0.9959, 0.9839], ["O", 0.4236, 0.955, 0.1794], ["O", 0.61, 0.8154, 0.6591], ["O", 0.1003, 0.0471, 0.5541], ["Mg", 0.1538, 0.9546, 0.9597], ["Mg", 0.8493, 0.9842, 0.8389], ["Mg", 0.014, 0.1934, 0.0061], ["O", 0.8133, 0.2906, 0.3749], ["O", 0.3082, 0.132, 0.7391], ["O", 0.1882, 0.9271, 0.7849], ["O", 0.7511, 0.8345, 0.882], ["Mg", 0.6553, 0.3731, 0.7645], ["O", 0.7982, 0.7107, 0.5529], ["Mg", 0.9821, 0.8428, 0.1081], ["O", 0.56, 0.7771, 0.0921], ["Mg", 0.8121, 0.3684, 0.9683], ["Mg", 0.1429, 0.686, 0.9855], ["Mg", 0.9928, 0.5366, 0.8261], ["O", 0.4787, 0.4213, 0.4142], ["Mg", 0.8319, 0.1074, 0.118], ["Mg", 0.6323, 0.7818, 0.4885], ["O", 0.6305, 0.3311, 0.2132], ["Ge", 0.9242, 0.7656, 0.4868], ["O", 0.1204, 0.2748, 0.7116], ["O", 0.6919, 0.0534, 0.7631], ["O", 0.6538, 0.5233, 0.6629], ["O", 0.153, 0.8884, 0.3521], ["O", 0.7218, 0.4772, 0.0538], ["O", 0.8385, 0.7344, 0.1089], ["O", 0.1624, 0.0045, 0.1247], ["Mg", 0.0589, 0.0161, 0.2622], ["O", 0.4369, 0.2292, 0.1], ["Mg", 0.5384, 0.0761, 0.1226], ["Mg", 0.3283, 0.3804, 0.0611], ["Mg", 0.9507, 0.3287, 0.7282], ["Mg", 0.9527, 0.3142, 0.2804], ["O", 0.9017, 0.2724, 0.1063], ["O", 0.0956, 0.7097, 0.1571], ["O", 0.4915, 0.9058, 0.4275], ["Ge", 0.4469, 0.0562, 0.4208], ["Mg", 0.7831, 0.7983, 0.708], ["O", 0.9107, 0.9658, 0.192], ["Mg", 0.3893, 0.22, 0.6234], ["O", 0.0401, 0.3561, 0.8944], ["O", 0.0202, 0.8366, 0.9445], ["Mg", 0.2565, 0.572, 0.2075], ["O", 0.8609, 0.1, 0.955], ["O", 0.8883, 0.6744, 0.7767], ["O", 0.4832, 0.3488, 0.6861], ["Mg", 0.5102, 0.5809, 0.3617], ["Mg", 0.5208, 0.6171, 0.1278], ["O", 0.8292, 0.4139, 0.8017], ["Mg", 0.3607, 0.4545, 0.731], ["O", 0.752, 0.09, 0.4871], ["O", 0.8586, 0.5046, 0.2601], ["Mg", 0.642, 0.109, 0.614], ["O", 0.6395, 0.5722, 0.2551], ["Mg", 0.4514, 0.8872, 0.6034], ["Mg", 0.1167, 0.7336, 0.3164], ["Mg", 0.0876, 0.4352, 0.0404], ["Mg", 0.3027, 0.4228, 0.4202], ["Mg", 0.5415, 0.6464, 0.6771], ["Mg", 0.2778, 0.9502, 0.256], ["Mg", 0.1671, 0.8948, 0.5206], ["Mg", 0.1349, 0.3773, 0.5752], ["O", 0.474, 0.0754, 0.5717], ["O", 0.2082, 0.5941, 0.3756], ["Mg", 0.5679, 0.3528, 0.038], ["Ge", 0.8068, 0.2382, 0.5154], ["O", 0.2306, 0.5343, 0.0403], ["O", 0.6552, 0.2898, 0.9194], ["O", 0.9809, 0.5701, 0.9848], ["Mg", 0.121, 0.6097, 0.6451], ["O", 0.2698, 0.2812, 0.5155], ["O", 0.9954, 0.4889, 0.6542], ["O", 0.2528, 0.5146, 0.5975], ["O", 0.4118, 0.6669, 0.2451], ["O", 0.4978, 0.6585, 0.5049], ["Mg", 0.5682, 0.4172, 0.5571]]}, "run_times": ["r²SCAN and HSE06 on the channel's crystal in our DFT code (8 atoms): 279 s on 16 vCPUs (AMD EPYC).", "melt, quench and vibrations of the glass with PET-MAD, 6 runs (128 atoms): 1,660 to 3,538 s each on 4 vCPUs (AMD EPYC, Intel Xeon).", "r²SCAN relaxation of the glass in our DFT code, 6 runs (128 atoms): 88 to 801 s each on 16 vCPUs (AMD EPYC, Intel Xeon).", "levels of the glass in our DFT code, once with HSE06 and twice with dielectric-dependent PBE0, 6 runs (128 atoms): 299 to 597 s each on 16 vCPUs (AMD EPYC, Intel Xeon).", "melt and quench of the insulator on the channel with PET-MAD, 10 runs (276 atoms): 666 to 2,208 s each on 16 vCPUs (AMD EPYC, Intel Xeon).", "r²SCAN relaxation of the stack in our DFT code, 10 runs (276 atoms): 274 to 683 s each on 16 vCPUs (AMD EPYC, Intel Xeon)."]}